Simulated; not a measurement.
{"formula": "Ca3Cu2Ga4", "space_group": "C2/m", "property": "plasma frequency and Fermi velocity", "method": {"name": "r²SCAN", "program": "The DFT code and BoltzTraP2 26.3.1", "known_error": "In our tests on 28 metals, its plasma frequencies missed the measured ones by 13% in the median and were mostly too high, most of all in the magnets Fe and FeSn, at 1.7 and 2.6 times the measured."}, "notes": ["BoltzTraP2 interpolated the bands from 2341 irreducible k-points. The sums over the Fermi surface are at 300 K, without spin–orbit coupling. The plasma frequency is Drude's, unscreened. All electrons are taken to have one mean free path λ, which isn't calculated. Correlations that make electrons heavier are left out."], "values": {"plasma_frequency_eV": 3.88, "rms_fermi_velocity_1e5_m_per_s": 5.33, "resistivity_times_mean_free_path_1e-16_ohm_m2": 19.1, "lowest_plasma_frequency_eV": 2.82, "highest_plasma_frequency_eV": 4.54, "resistivity_times_mean_free_path_along_best_axis_1e-16_ohm_m2": 13.8, "resistivity_times_mean_free_path_along_worst_axis_1e-16_ohm_m2": 33.1}, "structure": {"cell": {"a": 10.592, "b": 4.355, "c": 8.505, "beta": 110.56}, "sites": [["Ca", "2a", 0, 0, 0], ["Ca", "4i", 0.3216, 0, 0.35], ["Cu", "4i", 0.4048, 0, 0.7338], ["Ga", "4i", 0.0292, 0, 0.364], ["Ga", "4i", 0.2664, 0, 0.9251]], "relaxed_in": "r²SCAN", "starting_structure": "a calculated one from the Alexandria database"}, "ground_state": {"method": "r²SCAN", "program": "dft", "energy_above_hull_meV_per_atom": 18, "magnetic_order": "none"}, "notes_on_the_results": {"notes": ["The plasma frequency is 4.54 eV along b, 4.08 at 3° from the normal to the ab plane and 2.82 at 3° from a, with a root mean square of 3.88. On their own k-mesh, these sums have 0.41 states per eV and atom at the Fermi level.", "The resistivity times λ is 13.8 × 10⁻¹⁶ Ω m² along b, 18.4 normal to the ab plane and 33.1 along a, with a harmonic mean of 19.1."]}, "run_times": {"this_property": ["r²SCAN single point with band energies, 8 runs (9 atoms, 240 k-points): from 9 s (bands at 134 k-points) to 31 s (bands at 1,171 k-points) on 16 vCPUs (AMD EPYC), summing to 2.9 min.", "BoltzTraP2, band interpolation and Boltzmann transport, 4 runs (9 atoms, 5 bands): from 6 s (134 irreducible k-points) to 26 s (2,341 irreducible k-points) on 4 vCPUs (AMD EPYC), summing to 49 s.", "Together these used 50 vCPU-minutes."]}}